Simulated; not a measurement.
{"formula": "HfAl2", "space_group": "P6_3/mmc", "property": "surface energy and work function", "of": {"face": "(1 0 -1 0)", "termination": "half a plane of Al, with 2 Al at 0.77 Å and Hf2Al at 1.52 Å beneath it as cut"}, "method": {"name": "r²SCAN on a slab", "program": "dft", "known_error": "In our r²SCAN tests, work functions were 0.2 eV too low on average and up to 0.7 (37 faces of 16 crystals), and five elements' mean surface energies within 21% of measurement; compounds' are untested."}, "notes": ["The surface stress is rough: in our test on one face of a metal, it went from 0.8 to 1.9 N/m with the mesh and the thickness.", "The cut leaves half of one plane on each side, and a face that ends in a whole plane can have very different values.", "The slab is bare and stoichiometric. A learned potential (PET-OMat) chose its cut and starting positions, from which r²SCAN relaxed it. A reconstruction may have been missed, and no other thickness was tried.", "The values leave out spin–orbit coupling."], "caution": "The crystal's structure or ground state is in some doubt; see the notes after the results.", "structure": {"cell": {"a": 5.232, "c": 8.645}, "sites": [["Hf", "4f", "1/3", "2/3", 0.0643], ["Al", "2a", 0, 0, 0], ["Al", "6h", 0.8292, 0.6584, 0.25]], "relaxed_in": "r²SCAN", "starting_structure": "a calculated one from the Materials Project", "slab": {"atoms": 36, "thickness_A": 13.6, "surface_cell": {"a": 5.23, "b": 8.65, "gamma": 90.0}}}, "values": {"surface_energy_J_per_m2": 1.82, "work_function_eV": 4.42, "tensile_surface_stress_averaged_over_directions_N_per_m": 2.1, "outer_atoms_move_out_from_slab_middle_A": {"Al": -0.24}}, "ground_state": {"method": "r²SCAN", "program": "dft", "energy_above_hull_meV_per_atom": 0, "magnetic_order": "none"}, "notes_on_the_results": {"notes": ["The cut breaks 30.9 Hf–Al (3.07 Å), 22.1 Al–Al (2.66 to 2.68 Å) and 4.4 Hf–Hf (3.22 Å) bonds per nm², for the two new faces together.", "Another cut of this face gives 1.84 J/m².", "The remaining notes are on the crystal's structure and ground state.", "Learned potentials relaxed some other structures of this formula and put them higher, and DFT didn't calculate them, so one may still be lower."]}, "run_times": {"this_property": ["The learned potential PET-OMat, first guess at the structure, which DFT may not use (12 atoms): 8 s on 4 vCPUs (Intel Xeon).", "The learned potential PET-OMat, screening and relaxations of candidate slabs, 3 runs (at most 112 atoms): from 62 s (1 face) to 3.2 min (12 faces) on 16 vCPUs, summing to 5.5 min.", "r²SCAN relaxation in a fixed cell (24 atoms, 49 k-points, cell with vacuum, 5 steps): 56 s on 4 vCPUs (Intel Xeon 6975P-C).", "r²SCAN relaxation in a fixed cell (36 atoms, 35 k-points, cell with vacuum, 4 steps): 4 s on one H100 GPU.", "r²SCAN relaxation in a fixed cell, 4 runs (cell with vacuum): from 71 s to 3.5 min (both of those: 72 atoms, 16 k-points, 5 steps) on 16 vCPUs, summing to 8.1 min.", "r²SCAN single point, 5 runs: from 15 s (12 atoms, 968 k-points) to 8.4 min (24 atoms, 612 k-points) on 4 vCPUs, summing to 14 min.", "r²SCAN single point, 5 runs: from 62 s (12 atoms, 1,122 k-points) to 5.3 min (72 atoms, 36 k-points, cell with vacuum) on 16 vCPUs (Intel Xeon), summing to 14 min.", "Together these used 8.5 vCPU-hours and 4 s of an H100.", "These runs were for 6 cuts of its faces together."]}}